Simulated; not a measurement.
{"title": "AsH₂C(CH₃)₃(g) → AsHC(CH₃)₃* + H*, at neighbouring atoms of two dimers in one row (bare Si and bare Si) on otherwise H-covered Si(001)-2×1", "sort": "dissociative adsorption", "process": "epitaxy on Si from the vapour, or its doping, pretreatment or contamination", "equation": "AsH₂C(CH₃)₃(g) → AsHC(CH₃)₃* + H*", "surface": "H-covered Si(001)-2×1: rows of dimers, eight to a cell. Each dangling bond bears H, except at the reacting site. The site is neighbouring atoms of two dimers in one row (Si and Si), which are bare. What it costs to uncover a site isn't counted. In the equation, * marks a group on the surface.", "molecules": ["tert-butylarsine"], "series": [{"series": "dissociative adsorption, as the cover of the other sites changes (reaction: AsH₂C(CH₃)₃(g) → AsHC(CH₃)₃* + H*; crystal: Si; face: (001)-2×1; at neighbouring atoms of two dimers in one row (bare Si and bare Si))", "what_changes": "the cover of the other sites", "here": "H"}, {"series": "dissociative adsorption, as the site changes (reaction: AsH₂C(CH₃)₃(g) → AsHC(CH₃)₃* + H*; crystal: Si; face: (001)-2×1; cover of the other sites: H)", "what_changes": "the site", "here": "at neighbouring atoms of two dimers in one row (bare Si and bare Si)"}, {"series": "dissociative adsorption, as the reaction changes (crystal: Si; face: (001)-2×1; cover of the other sites: H; at neighbouring atoms of two dimers in one row (bare Si and bare Si))", "what_changes": "the reaction", "here": "AsH₂C(CH₃)₃(g) → AsHC(CH₃)₃* + H*"}], "method": {"slab": "The slab has 7 atomic layers, and was built at the bulk's r²SCAN+rVV10 lattice constants. Its lowest two layers are held, as is the underside's ending of H. The top's reconstruction and cover were chosen, and weren't tested against others. For this record DFT relaxed all but the 64 held atoms of the slab's 158 (Si₁₁₂H₄₆), in a periodic cell of 15.37 by 15.37 Å at 90° (2.36 nm²) that is 30 Å high.", "dft": "Plane-wave PAW DFT in our DFT code, with a cutoff of 510 eV (around which the plane waves fade out), the single k-point (0.25, 0.25), Gaussian smearing of 0.02 eV and a dipole correction. Each gas is one molecule in a box, at the same cutoff. Structures were converged on r²SCAN+rVV10's own forces, to 0.03 eV/Å unless a doubt says otherwise, by our optimiser, in which a learned potential only chooses the next point. Each energy is then a single point with a search for lower electronic states, magnetic ones included. The values in HSE06-D3(BJ), rev-vdW-DF2, RPBE and ωB97M-V are such single points on r²SCAN+rVV10's structures, and not those methods' own minima or saddles. RPBE has no dispersion term, so can put a state that dispersion binds, as it does a large adsorbed molecule, far too high. The values on a finer k-mesh are single points on the same structures. VASP 6.6.1 repeated r²SCAN+rVV10's single points, with its own PAW datasets and a cutoff of 600 eV.", "search": "Paths were searched with the potential PET-MAD (PET-MAD-S 1.6, learned from r²SCAN without spin), with D3(BJ) added. From 2 choices of reacting atoms it relaxed 112 poses with the bonds half made, tried to climb from 16 of them to saddles, and drove the bonds from 10 other starts, and found 17 paths, repeats included. One of the lowest paths was then tried in DFT. A lower path, or another reaction altogether, may exist. Any barrier between the gas and the path's start wasn't searched for in DFT."}, "known_errors": ["This sort of step missed our check against measurements. Against 3 measured activation energies of hydrides' and HCl's sticking on Si(001) and Ge(001), with zero-point terms added and the lowest of our mechanisms for each, r²SCAN+rVV10 was off by 0.33 eV on average (98% of their mean size), and too low in each. On the same structures the error was 0.26 eV (77%) in HSE06-D3(BJ), 0.21 eV (62%) in rev-vdW-DF2, 0.19 eV (57%) in RPBE. An apparent activation energy of sticking is only a rough measure of the saddle's energy from the gas.", "In 94 random steps of this kind, a second search with two to four times the tries found a path more than 0.1 eV lower, or one with no barrier, in 6, where barriers averaged 1.0 eV. Six slower ones hadn't ended, and neither search can find a mechanism that wasn't among its routes.", "On our structures, mostly of non-metals, VASP's single points repeated 133 of r²SCAN+rVV10's barriers to 0.008 eV on average (1% of their mean size), and 159 reaction energies to 0.012 eV (1%). A finer k-mesh moved such values by under 0.01 eV on average (under 1%), and by 0.17 eV at most.", "Energies are electronic ones, extrapolated to no smearing, with no zero-point, thermal or entropy terms and no spin–orbit coupling. They hold for this slab and coverage, and the slab's size wasn't varied for this case."], "reacting_bonds": {"site_and_mechanism": "AsHC(CH₃)₃ goes to a surface Si atom and H to the other", "bonds_to_form": ["As159–Si15", "H173–Si11"], "bonds_to_break": ["As159–H173"]}, "outcome": "No barrier was found along this path. DFT followed it downhill to the reacted state. It starts 0.22 eV below the reactants apart, with the gas's nearest atom 3.5 Å from one of the surface's. The gas can also stay whole, as the adsorbed complex, and the barrier from that is unknown.", "values": [{"quantity": "barrier from the path's start to its end", "definition": "No saddle was found, in r²SCAN+rVV10. The other methods didn't test that.", "eV": {"r²SCAN+rVV10": 0.0}}, {"quantity": "adsorption energy", "definition": "The energy of the adsorbed complex less that of the reactants apart. It's negative where the gas binds, before it reacts. Only places near the reacting sites were searched.", "eV": {"r²SCAN+rVV10": -1.19, "HSE06-D3(BJ)": -1.46, "rev-vdW-DF2": -1.24, "RPBE": -0.43, "ωB97M-V": -1.53, "r²SCAN+rVV10 on a finer k-mesh": -1.19, "r²SCAN+rVV10 in VASP": -1.21}, "agreement": "The slab's 4 methods with dispersion agree on the sign, and span 0.34 eV, or 29% of r²SCAN+rVV10's value. RPBE, without dispersion, has the same sign as r²SCAN+rVV10."}, {"quantity": "reaction energy", "definition": "The energy of the path's end less that of the reactants apart. It's negative where the step releases energy. The product is the minimum in which this path ends, and may not be the lowest.", "eV": {"r²SCAN+rVV10": -2.82, "HSE06-D3(BJ)": -2.99, "rev-vdW-DF2": -2.79, "RPBE": -2.03, "ωB97M-V": -3.21, "r²SCAN+rVV10 on a finer k-mesh": -2.82, "r²SCAN+rVV10 in VASP": -2.85}, "agreement": "The slab's 4 methods with dispersion agree on the sign, and span 0.42 eV, or 15% of r²SCAN+rVV10's value. RPBE, without dispersion, has the same sign as r²SCAN+rVV10."}], "states": {"about": "All of these are r²SCAN+rVV10's, unless a key names another method. An atom's number is its place in the cell, and a bonded neighbour is any atom within about 1.3 times the sum of the covalent radii, which at a saddle can be a mere contact. Energies count from the surface before the step, with any arriving gas far away. Stiff vibrations are the harmonic ones above 1300 cm⁻¹, of the atoms around the reacting bonds alone. Bader's charges are left out where their basins were doubtful, and on a slab with covalent bonds between like atoms, where their signs can mislead. Löwdin's are on another scale, and are too positive by the electrons that their orbitals miss, as their mean shows. Atoms' moments are Hirshfeld's. A slab's gap and edges are those of the whole thin slab at its k-points, surface states and underside included, so they aren't the material's own. Those points omit Γ, so they can overstate even the slab's gap, and serve only to compare states. Where a molecule has no bound empty level, its LUMO is a state of its box. The dipole is the whole cell's, and is positive where its positive end is on top.", "in_order": [{"state": "the surface before the step", "is": "a minimum", "stiff_vibrations_per_cm": [2157, 2160], "bonded_neighbours_Å": {"Si11": "Si27 2.34, Si23 2.34, Si12 2.40", "Si15": "Si31 2.34, Si27 2.34, Si16 2.40"}, "loewdin_charges_e": {"Si11": 0.03, "Si15": 0.02, "mean of all atoms": 0.04}, "moments_muB": {"cell": 0.0, "Si15": -0.57, "Si11": 0.57}, "gap_eV": {"r²SCAN+rVV10": 1.24, "HSE06-D3(BJ)": 1.55}, "band_edges_from_the_vacuum_eV": {"r²SCAN+rVV10": {"highest_filled": -5.13, "lowest_empty": -3.89}, "HSE06-D3(BJ)": {"highest_filled": -5.3, "lowest_empty": -3.74}}, "dipole_e_Å": 0.19}, {"state": "the arriving gas", "is": "a molecule of AsC₄H₁₁", "lengths_Å": {"As159–H173": 1.52}, "stiff_vibrations_per_cm": [2159, 2173], "bonded_neighbours_Å": {"As159": "H174 1.52, H173 1.52, C160 2.01", "H173": "As159 1.52"}, "loewdin_charges_e": {"As159": 0.2, "H173": 0.0, "mean of all atoms": 0.03}, "homo_lumo_gap_eV": {"r²SCAN+rVV10": 5.76, "HSE06-D3(BJ)": 5.99}}, {"state": "the adsorbed complex", "is": "a minimum off the path, the lowest that was found with the gas whole, which may lie at another site", "energy_eV": -1.19, "lengths_Å": {"As159–H173": 1.5, "As159–Si11": 2.41, "As159–Si27": 3.62}, "stiff_vibrations_per_cm": [2123, 2137, 2243, 2271], "bonded_neighbours_Å": {"Si11": "Si23 2.35, Si27 2.36, Si12 2.41, As159 2.41", "Si27": "Si43 2.33, Si11 2.36, Si42 2.38, Si15 2.39", "As159": "H174 1.50, H173 1.50, C160 1.98, Si11 2.41", "H173": "As159 1.50"}, "loewdin_charges_e": {"Si11": 0.08, "Si27": 0.04, "As159": 0.55, "H173": 0.05, "mean of all atoms": 0.04}, "gap_eV": {"r²SCAN+rVV10": 1.39, "HSE06-D3(BJ)": 1.8}, "dipole_e_Å": 1.01, "other_bonds_since_the_reactants": "Si11–As159 formed"}, {"state": "the path's start", "is": "no minimum, but the point from which DFT's free relaxation began, as the potential's search placed it", "energy_eV": -0.22, "lengths_Å": {"As159–Si15": 3.89, "H173–Si11": 3.5, "As159–H173": 1.52}}, {"state": "the path's end", "is": "a minimum", "energy_eV": -2.82, "lengths_Å": {"As159–Si15": 2.39, "H173–Si11": 1.49, "As159–H173": 3.88}, "stiff_vibrations_per_cm": [2135, 2148, 2155, 2161], "bonded_neighbours_Å": {"Si11": "H173 1.49, Si23 2.36, Si27 2.36, Si12 2.41", "Si15": "Si27 2.36, Si31 2.36, Si16 2.43, As159 2.39", "As159": "H174 1.52, C160 2.02, Si15 2.39", "H173": "Si11 1.49"}, "loewdin_charges_e": {"Si11": 0.14, "Si15": 0.08, "As159": 0.13, "H173": -0.05, "mean of all atoms": 0.04}, "gap_eV": {"r²SCAN+rVV10": 1.97, "HSE06-D3(BJ)": 2.42}, "dipole_e_Å": 0.45}]}, "structures": {"about": "Positions in Å of the reacting groups and the atoms that hold them, with the vacuum along +z. The slab is periodic in its plane, so two bonded atoms may be printed a cell apart. The minima and saddles are r²SCAN+rVV10's.", "the path's start": "Si11 8.42 7.68 14.95; Si12 10.82 7.68 14.99; Si15 8.41 11.54 14.97; Si16 10.81 11.53 15.00; Si23 7.79 5.76 13.77; Si27 7.77 9.61 13.80; Si31 7.79 13.46 13.77; As159 8.36 10.61 18.74; C160 9.17 10.03 20.50; C161 8.84 11.12 21.52; H162 9.31 10.88 22.48; H163 9.21 12.09 21.20; H164 7.76 11.19 21.68; C165 8.62 8.69 20.96; H166 9.07 8.41 21.92; H167 7.54 8.72 21.10; H168 8.84 7.89 20.24; C169 10.68 9.94 20.28; H170 11.17 9.67 21.22; H171 10.94 9.18 19.54; H172 11.10 10.90 19.96; H173 8.48 9.25 18.07; H174 6.93 10.33 19.17", "the path's end": "Si11 8.40 7.70 14.98; Si12 10.81 7.69 14.99; Si15 8.38 11.53 15.02; Si16 10.81 11.53 14.98; Si23 7.80 5.77 13.77; Si27 7.81 9.62 13.76; Si31 7.80 13.44 13.76; As159 7.07 11.44 17.02; C160 8.39 11.65 18.53; C161 9.27 12.88 18.38; H162 9.97 12.94 19.21; H163 9.86 12.85 17.46; H164 8.67 13.79 18.37; C165 7.53 11.78 19.79; H166 8.18 11.85 20.67; H167 6.91 12.67 19.76; H168 6.88 10.91 19.93; C169 9.22 10.37 18.58; H170 9.91 10.41 19.43; H171 8.58 9.49 18.71; H172 9.81 10.23 17.68; H173 7.86 7.70 16.38; H174 6.71 12.92 16.95"}, "run_times": ["relaxations with the learned potential PET-MAD and D3(BJ) (158 atoms): 51 s on 8 vCPUs (AMD EPYC).", "r²SCAN+rVV10 relaxation in our DFT code, with the learned potential PET-MAD choosing the steps, 6 runs (158 to 174 atoms): 43 to 369 s each on 16 vCPUs (AMD EPYC, Intel Xeon).", "r²SCAN+rVV10 single point in our DFT code, with a search for lower electronic states, 8 runs (158 to 174 atoms): 184 to 503 s each on 16 vCPUs (AMD EPYC, Intel Xeon).", "search for the step's paths with the learned potential PET-MAD and D3(BJ) (174 atoms): 1,487 s on 16 vCPUs (Intel Xeon).", "r²SCAN+rVV10 relaxation of a molecule in our DFT code, with the learned potential PET-MAD choosing the steps (16 atoms): 36 s on 8 vCPUs (AMD EPYC).", "r²SCAN+rVV10 single point of a molecule in our DFT code, with a search for lower electronic states, 2 runs (16 atoms): 24 to 39 s each on 8 vCPUs (AMD EPYC).", "r²SCAN+rVV10 search for saddles and their ends in our DFT code, with the learned potential PET-MAD choosing the steps (174 atoms): 1,161 s on 16 vCPUs (AMD EPYC).", "rev-vdW-DF2 single point of a molecule in our DFT code, with a search for lower electronic states (16 atoms): 18 s on 8 vCPUs (AMD EPYC).", "RPBE single point of a molecule in our DFT code, with a search for lower electronic states (16 atoms): 15 s on 8 vCPUs (AMD EPYC).", "HSE06-D3(BJ) single point of a molecule in our DFT code, with a search for lower electronic states (16 atoms): 27 s on 8 vCPUs (AMD EPYC).", "ωB97M-V single point of a molecule in our DFT code, with a search for lower electronic states (16 atoms): 60 s on 8 vCPUs (AMD EPYC).", "rev-vdW-DF2 single point in our DFT code, with a search for lower electronic states (158 atoms): 124 s on 16 vCPUs (AMD EPYC).", "RPBE single point in our DFT code, with a search for lower electronic states (158 atoms): 273 s on 16 vCPUs (AMD EPYC).", "HSE06-D3(BJ) single point in our DFT code, with a search for lower electronic states (158 atoms): 21 s on one H100.", "ωB97M-V single point in our DFT code, with a search for lower electronic states (158 atoms): 104 s on one H100.", "r²SCAN+rVV10 single point in our DFT code, with a search for lower electronic states (158 atoms): 712 s on 60 vCPUs (AMD EPYC).", "rev-vdW-DF2 single points on 2 structures in our DFT code, with a search for lower electronic states (174 atoms): 542 s on 16 vCPUs (AMD EPYC).", "RPBE single points on 2 structures in our DFT code, with a search for lower electronic states (174 atoms): 246 s on 16 vCPUs (Intel Xeon 6975P-C).", "HSE06-D3(BJ) single points on 2 structures in our DFT code, with a search for lower electronic states (174 atoms): 48 s on one H100.", "ωB97M-V single points on 2 structures in our DFT code, with a search for lower electronic states (174 atoms): 174 s on one H100.", "r²SCAN+rVV10 single points on 2 structures in our DFT code, with a search for lower electronic states (174 atoms): 747 s on 32 vCPUs (AMD EPYC).", "r²SCAN+rVV10 force constants by finite differences in our DFT code, 3 runs (158 to 174 atoms): 1,272 to 5,203 s each on 16 vCPUs (AMD EPYC, Intel Xeon).", "r²SCAN+rVV10 force constants by finite differences in our DFT code (16 atoms): 74 s on 8 vCPUs (AMD EPYC)."]}